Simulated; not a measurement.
{"formula": "Ag2MgInS4", "space_group": "I-4", "property": "orbital make-up of the electronic states", "method": {"name": "r²SCAN, with Löwdin's projections of the states", "program": "our DFT code", "known_error": "In our tests on 61 crystals, our DFT code and VASP agreed within 0.05 eV on a centre and 1 point on a share nine times in ten, but another choice of orbitals often changes a share by 10 to 60% of itself, and typically moves a centre by 0.1 eV, or by 0.3 for an early metal's d and 0.7 for a metal's p."}, "notes": ["Our DFT code projects the states on free atoms' orbitals, made orthogonal by Löwdin's method, and our own script averages over energy, so counts and shares are approximate.", "A shell's centre is the mean energy of the middle 80% of its filled states, over all its element's atoms, and its marks are the means around their 10% and 90% points. Its count includes its share of the bonds, so a formally empty shell has one too.", "Energies are from the Fermi level, and states are counted down to −12 eV, or −17 for In 5s, In 5p and S 3p. A shell may have gaps between its marks, so its centre is a mean and needn't be a level. Weight in a distant band can pull a mark far out, and the centre too.", "Densities of states are of both spins, and are converged to about 5%, except beside narrow peaks and in dips. Those at the Fermi level are averaged over about 0.1 eV, so beside a steep edge they take in its tail.", "The rest of the states lies in shells that aren't named, such as most elements' outer s, or in no orbital, as between the atoms. Most metals' empty p shells aren't projected on, so their neighbours' counts and shares take in part of that weight.", "These states are calculated without spin–orbit coupling, which would split In 5p."], "structure": {"cell": {"a": 5.835, "c": 11.131}, "sites": [["Ag", "2a", 0, 0, 0], ["Ag", "2c", 0, 0.5, 0.25], ["Mg", "2b", 0, 0, 0.5], ["In", "2d", 0, 0.5, 0.75], ["S", "8g", 0.2416, 0.2485, 0.6236]], "relaxed_in": "r²SCAN", "starting_structure": "a calculated one from the Alexandria database"}, "values": {"filled_shells": {"Ag 4d": {"electrons_per_atom": 9.7, "centre_eV": -3.1, "lower_mark_eV": -4.2, "upper_mark_eV": -1.0}, "In 5s": {"electrons_per_atom": 0.9, "centre_eV": -6.56, "lower_mark_eV": -12.8, "upper_mark_eV": -3.4}, "In 5p": {"electrons_per_atom": 1.6, "centre_eV": null, "lower_mark_eV": null, "upper_mark_eV": -1.4}, "S 3p": {"electrons_per_atom": 4.9, "centre_eV": -2.47, "lower_mark_eV": -4.5, "upper_mark_eV": -0.4}}, "states_at_the_fermi_level_per_eV_per_atom": 0.85, "mean_states_per_eV_per_atom_in_ranges_from_the_fermi_level": {"−1.5 to 0 eV": 0.85, "−0.3 to 0 eV": 0.91, "0 to 0.3 eV": 0.42, "0 to 1.5 eV": 0.085}, "shares_at_the_fermi_level_percent": {"S 3p": 69, "Ag 4d": 27, "In 5p": 1, "the rest": 3}, "states_at_the_fermi_level_per_eV_per_atom_of_its_element": {"Ag 4d": 0.9, "In 5s": 0.009, "In 5p": 0.051, "S 3p": 1.18}}, "ground_state": {"method": "r²SCAN", "program": "our DFT code", "energy_above_hull_meV_per_atom": 95, "magnetic_order": "none"}, "notes_on_the_results": {"notes": ["Part of In 5p lies far down, among the s bands, which pull its lower mark down to −12.2 eV, and can pull its centre too, which comes out at −5.75 eV, so neither is given as a value.", "Within 1.5 eV of the Fermi level the density of states, per eV and atom and averaged over about 0.1 eV, is highest (1.06) at −1.00 eV. Within 1.5 eV of the Fermi level it is lowest (0.000) at +1.20 eV."]}, "run_times": {"this_property": ["Our DFT code, r²SCAN single point with density of states (8 atoms, 7×7×7 k-mesh, 13×13×13 k-mesh for the density of states): 28 s on 16 vCPUs (AMD EPYC)."]}}